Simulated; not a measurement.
{"material": "NaTa₀.₅Nb₀.₅O₃/K₀.₅Na₀.₅NbO₃ on SrTiO₃(001)", "family": "junctions of perovskite oxides", "design": {"substrate": "SrTiO3", "face": "001", "first": "NaTa0.5Nb0.5O3", "second": "K0.5Na0.5NbO3"}, "junction": "NaTa₀.₅Nb₀.₅O₃/K₀.₅Na₀.₅NbO₃ on SrTiO₃(001)", "structure": "perovskite", "substrate": "SrTiO₃", "face": "(001)", "method": {"program": "dft", "version": "0.2.0 for most permittivities and relaxations of superlattices", "settings": "PAW at 520 eV. Each layer is relaxed in r²SCAN as a strained bulk crystal. Its band edges are those of a dielectric-dependent hybrid, which is PBE0 with its share of exact exchange set once to the inverse of the layer's electronic permittivity in r²SCAN. r²SCAN adds the shifts from a finer k-mesh and from spin–orbit coupling. The potentials at the atoms of an r²SCAN superlattice line up the two layers, whose middles are held while the interfaces relax, and the barriers are the mean of its two interfaces'."}, "check_against_measurements": {"summary": "The barrier for holes was compared with five measured junctions (Schafranek et al., 2011; Treske et al., 2015; Baniecki et al., 2017; Kim et al., 2019; Hoffmann et al., 2026), which are too few for a verdict. Two of the five are photoemission values that their authors think 0.3 and 0.4 eV too small, and two more junctions were left out since laboratories disagree. Its mean error was 0.58 eV in a value, more than the measured values' mean size of 0.34 eV, and 0.43 eV in a change between two junctions, which beats predicting no change (0.73 eV) only through one of the five. Two barriers calculated as 1.1 eV were measured as 0.16 and 0.30 eV, and one calculated as −0.54 eV as 0.15 eV. HSE06, which hadn't been chosen beforehand, did better on the same five, with 0.37 eV in a value and 0.16 eV in a change. The barrier for electrons did worse than predicting no change, with a mean error of 1.2 eV on six junctions, whose values were derived from valence offsets and gaps, or from tunnelling fits that their authors call underestimates (Kim et al., 2017 and 2019; Cho et al., 2021). Alloys and the gaps are unchecked.", "properties": {"barrier for holes": {"bar": "missed, with too few cases, an error in a change of 0.43 eV, against a bar of 0.35 and 0.73 for predicting no change, and an error in a value of 0.58 eV, against a bar of 0.17", "least_change_taken_as_resolved": "0.75 eV"}}, "failed": {"barrier for electrons": "an error in a change of 0.83 eV, against a bar of 0.13 and 0.27 for predicting no change"}}, "warnings": "An alloy is one small ordered cell, the interfaces are undoped, and the atoms don't vibrate. Whether a layer could be grown, or would relax its strain, separate or take another structure, is untested. Each bulk layer keeps a centre of inversion, so a ferroelectric is calculated unpolarised. The superlattice's free planes can polarise. In five junctions with a titanate, barring their moves in the plane changed the r²SCAN line-up by up to 0.05 eV. Relaxed in the DFT code's r²SCAN, eleven alloys' lattice constants lay from 0.1% below to 0.8% above the interpolated ones, so an alloy's strains can be out by that much. Two B cations in equal amounts are in rock-salt order, whose gap may be far from a random alloy's. The layers share an AO plane at one interface and a BO₂ plane at the other, and the barriers are the mean of the two. Those planes leave no charge even where the cations' valences differ, so any electron gas is left out.", "definitions": "The barrier for electrons is the second layer's conduction edge less the first's, and that for holes is the first's valence edge less the second's. Of the four methods, the last is the result, and the only one that the check against measurements speaks of. The substrate only sets the lattice in the plane. Strain is positive under tension, against a lattice that in an alloy is interpolated linearly between calculated ones.", "barriers_from_the_first_layer_into_the_second_eV": {"r²SCAN": {"electrons": -0.514, "holes": -0.14}, "HSE06": {"electrons": -0.57, "holes": -0.139}, "dielectric-dependent hybrid": {"electrons": -0.602, "holes": -0.223}, "that hybrid with spin–orbit coupling": {"electrons": -0.578, "holes": -0.227}}, "calculated_alignment": "straddling (type I)", "layers": [{"material": "NaTa₀.₅Nb₀.₅O₃", "is_an_ordered_model_of_an_alloy": true, "strains_along_the_cell_vectors_in_the_plane_percent": [0.6, 0.6], "principal_strains_in_the_plane_percent": [0.6, 0.6], "strain_along_the_growth_percent": -0.07, "mean_bonds_A": {"Ta–O": 1.984, "Nb–O": 1.987}, "mean_B_O_B_angles_degrees": {"in the plane": 158.3, "across the plane": 157.3}, "electronic_permittivity_r2scan": 5.15, "share_of_exact_exchange": 0.194, "orbitals_of_the_edges_r2scan": {"valence": {"O 2p": 0.995}, "conduction": {"O 2p": 0.02, "Ta 5d": 0.408, "Nb 4d": 0.57}}, "gap_eV": {"r²SCAN": 2.754, "HSE06": 3.7, "dielectric-dependent hybrid": 3.961, "that hybrid with spin–orbit coupling": 3.915}, "structure_before_relaxing_A": {"symbols": ["O", "O", "O", "O", "O", "O", "O", "O", "O", "O", "O", "O", "Ta", "Nb", "Nb", "Ta", "Na", "Na", "Na", "Na"], "cell": [[5.524, 0.0, 0.0], [0.0, 5.524, 0.0], [0.0, 0.0, 7.738131]], "positions": [[1.2429, 1.5191, -0.193439], [4.0049, 1.2429, 0.193439], [1.5191, 4.2811, -0.193439], [4.2811, 4.0049, 0.193439], [0.27622, 0.0, 1.934533], [2.48578, 2.762, 1.934533], [1.2429, 1.5191, 4.062505], [4.0049, 1.2429, 3.675626], [1.5191, 4.2811, 4.062505], [4.2811, 4.0049, 3.675626], [-0.27622, 0.0, 5.803598], [3.03822, 2.762, 5.803598], [0.0, 0.0, 0.0], [2.762, 2.762, 0.0], [0.0, 0.0, 3.869065], [2.762, 2.762, 3.869065], [2.762, 0.0, 1.934533], [0.0, 2.762, 1.934533], [2.762, 0.0, 5.803598], [0.0, 2.762, 5.803598]]}, "structure_after_relaxing_A": {"symbols": ["O", "O", "O", "O", "O", "O", "O", "O", "O", "O", "O", "O", "Ta", "Nb", "Nb", "Ta", "Na", "Na", "Na", "Na"], "cell": [[5.524, 0.0, 0.0], [0.0, 5.524, 0.0], [-0.000141, 0.0, 7.760683]], "positions": [[1.198855, 1.559015, 7.485349], [3.963545, 1.201463, 0.275245], [1.560313, 4.322537, 7.485438], [4.325003, 3.964985, 0.275334], [0.384017, 0.068338, 1.939615], [2.377912, 2.830338, 1.940726], [1.201475, 1.560537, 4.155586], [3.960926, 1.202985, 3.605008], [1.562933, 4.321015, 4.155675], [4.322384, 3.963463, 3.605096], [5.139841, -0.068338, 5.821067], [3.145947, 2.693662, 5.819957], [0.0, -0.0, -0.0], [2.762, 2.762, -0.0], [-7.1e-05, -0.0, 3.880341], [2.761929, 2.762, 3.880341], [2.786812, -0.121622, 1.940278], [-0.024882, 2.640378, 1.940064], [2.737047, 0.121622, 5.820405], [0.024741, 2.883622, 5.820619]]}}, {"material": "K₀.₅Na₀.₅NbO₃", "is_an_ordered_model_of_an_alloy": true, "strains_along_the_cell_vectors_in_the_plane_percent": [-0.86, -0.86], "principal_strains_in_the_plane_percent": [-0.86, -0.86], "strain_along_the_growth_percent": 1.18, "mean_bonds_A": {"Nb–O": 1.977}, "mean_B_O_B_angles_degrees": {"in the plane": 167.0, "across the plane": 170.6}, "electronic_permittivity_r2scan": 5.58, "share_of_exact_exchange": 0.179, "orbitals_of_the_edges_r2scan": {"valence": {"O 2p": 0.998}, "conduction": {"O 2p": 0.012, "Nb 4d": 0.988}}, "gap_eV": {"r²SCAN": 2.1, "HSE06": 2.992, "dielectric-dependent hybrid": 3.136, "that hybrid with spin–orbit coupling": 3.11}, "structure_before_relaxing_A": {"symbols": ["O", "O", "O", "O", "O", "O", "O", "O", "O", "O", "O", "O", "Nb", "Nb", "Nb", "Nb", "K", "Na", "K", "Na"], "cell": [[5.524, 0.0, 0.0], [0.0, 5.524, 0.0], [0.0, 0.0, 7.921012]], "positions": [[1.2429, 1.5191, -0.198025], [4.0049, 1.2429, 0.198025], [1.5191, 4.2811, -0.198025], [4.2811, 4.0049, 0.198025], [0.2762, 0.0, 1.980253], [2.4858, 2.762, 1.980253], [1.2429, 1.5191, 4.158531], [4.0049, 1.2429, 3.762481], [1.5191, 4.2811, 4.158531], [4.2811, 4.0049, 3.762481], [-0.2762, 0.0, 5.940759], [3.0382, 2.762, 5.940759], [0.0, 0.0, 0.0], [2.762, 2.762, 0.0], [0.0, 0.0, 3.960506], [2.762, 2.762, 3.960506], [2.762, 0.0, 1.980253], [0.0, 2.762, 1.980253], [2.762, 0.0, 5.940759], [0.0, 2.762, 5.940759]]}, "structure_after_relaxing_A": {"symbols": ["O", "O", "O", "O", "O", "O", "O", "O", "O", "O", "O", "O", "Nb", "Nb", "Nb", "Nb", "K", "Na", "K", "Na"], "cell": [[5.524, 0.0, 0.0], [0.0, 5.524, 0.0], [0.0, 0.0, 7.97265]], "positions": [[1.229805, 1.532204, 7.80668], [4.019545, 1.257554, 0.00034], [1.504455, 4.266446, 7.972309], [4.294195, 3.991796, 0.165969], [0.086531, 0.139496, 1.993162], [2.622087, 2.675899, 1.993162], [1.229805, 1.532204, 4.152294], [4.019545, 1.257554, 3.985984], [1.504455, 4.266446, 3.986665], [4.294195, 3.991796, 3.820356], [5.437469, -0.139496, 5.979487], [2.901913, 2.848101, 5.979487], [-0.0, 0.0, 0.0], [2.762, 2.762, 0.0], [-0.0, 0.0, 3.986325], [2.762, 2.762, 3.986325], [2.787848, -0.02588, 1.993162], [0.032232, 2.729643, 1.993162], [2.736152, 0.02588, 5.979487], [-0.032232, 2.794357, 5.979487]]}}], "superlattice": {"thicknesses_A": {"K₀.₅Na₀.₅NbO₃": 21.9, "NaTa₀.₅Nb₀.₅O₃": 25.2}, "atoms_held": [1, 3, 6, 8, 11, 14, 17, 20, 23, 26, 29, 31, 34, 36, 39, 42, 45, 48, 51, 53, 56, 59, 63, 66, 70, 73, 76, 79, 82, 85, 89, 92, 95, 98, 102, 105, 108, 111, 115, 118], "structure_before_relaxing_A": {"symbols": ["O", "O", "O", "O", "O", "O", "O", "O", "O", "O", "O", "O", "O", "O", "O", "O", "O", "O", "O", "O", "O", "O", "O", "O", "O", "O", "O", "O", "O", "O", "O", "O", "O", "Nb", "Nb", "Nb", "Nb", "Nb", "Nb", "Nb", "Nb", "Nb", "Nb", "Nb", "K", "K", "K", "Na", "Na", "Na", "K", "K", "Na", "Na", "Na", "O", "O", "O", "O", "O", "O", "O", "O", "O", "O", "O", "O", "O", "O", "O", "O", "O", "O", "O", "O", "O", "O", "O", "O", "O", "O", "O", "O", "O", "O", "O", "O", "O", "O", "O", "O", "O", "O", "O", "Ta", "Ta", "Ta", "Nb", "Nb", "Nb", "Nb", "Nb", "Nb", "Nb", "Ta", "Ta", "Ta", "Na", "Na", "Na", "Na", "Na", "Na", "Na", "Na", "Na", "Na", "Na", "Na", "Na"], "cell": [[5.524, 0.0, 0.0], [0.0, 5.524, 0.0], [-0.000458, 0.0, 47.147007]], "positions": [[1.229347, 1.532204, 46.981038], [1.229805, 1.532204, 7.80668], [1.229805, 1.532204, 15.77933], [4.019545, 1.257554, 7.97299], [4.019545, 1.257554, 15.94564], [1.503997, 4.266446, 47.146667], [1.504455, 4.266446, 7.972309], [1.504455, 4.266446, 15.944959], [4.294195, 3.991796, 8.138619], [4.294195, 3.991796, 16.111269], [0.086531, 0.139496, 1.993162], [0.086531, 0.139496, 9.965812], [0.086531, 0.139496, 17.938462], [2.622087, 2.675899, 1.993162], [2.622087, 2.675899, 9.965812], [2.622087, 2.675899, 17.938462], [1.229805, 1.532204, 4.152294], [1.229805, 1.532204, 12.124944], [1.229805, 1.532204, 20.097594], [4.019545, 1.257554, 3.985984], [4.019545, 1.257554, 11.958634], [4.019545, 1.257554, 19.931284], [1.504455, 4.266446, 3.986665], [1.504455, 4.266446, 11.959315], [1.504455, 4.266446, 19.931965], [4.294195, 3.991796, 3.820356], [4.294195, 3.991796, 11.793006], [4.294195, 3.991796, 19.765656], [5.437469, 5.384504, 5.979487], [5.437469, 5.384504, 13.952137], [2.901913, 2.848101, 5.979487], [2.901913, 2.848101, 13.952137], [2.901913, 2.848101, 21.924787], [0.0, 0.0, 0.0], [0.0, 0.0, 7.97265], [0.0, 0.0, 15.9453], [2.762, 2.762, 7.97265], [2.762, 2.762, 15.9453], [0.0, 0.0, 3.986325], [0.0, 0.0, 11.958975], [0.0, 0.0, 19.931625], [2.762, 2.762, 3.986325], [2.762, 2.762, 11.958975], [2.762, 2.762, 19.931625], [2.787848, 5.49812, 1.993162], [2.787848, 5.49812, 9.965812], [2.787848, 5.49812, 17.938462], [0.032232, 2.729643, 1.993162], [0.032232, 2.729643, 9.965812], [0.032232, 2.729643, 17.938462], [2.736152, 0.02588, 5.979487], [2.736152, 0.02588, 13.952137], [5.491768, 2.794357, 5.979487], [5.491768, 2.794357, 13.952137], [5.491768, 2.794357, 21.924787], [1.198961, 1.559015, 23.589624], [1.19882, 1.559015, 31.350307], [1.198679, 1.559015, 39.11099], [3.96351, 1.201463, 24.140203], [3.963369, 1.201463, 31.900886], [3.963228, 1.201463, 39.661569], [3.963545, 1.201463, 0.275245], [1.560419, 4.322537, 23.589713], [1.560278, 4.322537, 31.350396], [1.560137, 4.322537, 39.111079], [4.324968, 3.964985, 24.140292], [4.324827, 3.964985, 31.900975], [4.324686, 3.964985, 39.661658], [4.325003, 3.964985, 0.275334], [0.383982, 0.068338, 25.804573], [0.383841, 0.068338, 33.565256], [0.3837, 0.068338, 41.325939], [2.377877, 2.830338, 25.805684], [2.377736, 2.830338, 33.566367], [2.377595, 2.830338, 41.32705], [1.20144, 1.560537, 28.020544], [1.201299, 1.560537, 35.781227], [1.201158, 1.560537, 43.54191], [3.960891, 1.202985, 27.469966], [3.96075, 1.202985, 35.230649], [3.960609, 1.202985, 42.991332], [1.562898, 4.321015, 28.020633], [1.562757, 4.321015, 35.781316], [1.562616, 4.321015, 43.541999], [4.322349, 3.963463, 27.470054], [4.322208, 3.963463, 35.230737], [4.322067, 3.963463, 42.99142], [5.139947, 5.455662, 21.925342], [5.139806, 5.455662, 29.686025], [5.139665, 5.455662, 37.446708], [5.139524, 5.455662, 45.207391], [3.145912, 2.693662, 29.684915], [3.145771, 2.693662, 37.445598], [3.14563, 2.693662, 45.206281], [-3.5e-05, 0.0, 23.864958], [-0.000176, 0.0, 31.625641], [-0.000317, 0.0, 39.386324], [2.761965, 2.762, 23.864958], [2.761824, 2.762, 31.625641], [2.761683, 2.762, 39.386324], [2.762, 2.762, 0.0], [-0.000106, 0.0, 27.745299], [-0.000247, 0.0, 35.505982], [-0.000388, 0.0, 43.266665], [2.761894, 2.762, 27.745299], [2.761753, 2.762, 35.505982], [2.761612, 2.762, 43.266665], [2.786777, 5.402378, 25.805236], [2.786636, 5.402378, 33.565919], [2.786495, 5.402378, 41.326602], [5.499083, 2.640378, 25.805022], [5.498942, 2.640378, 33.565705], [5.498801, 2.640378, 41.326388], [2.737153, 0.121622, 21.92468], [2.737012, 0.121622, 29.685363], [2.736871, 0.121622, 37.446046], [2.73673, 0.121622, 45.206729], [0.024706, 2.883622, 29.685577], [0.024565, 2.883622, 37.44626], [0.024424, 2.883622, 45.206943]]}, "structure_after_relaxing_A": {"symbols": ["O", "O", "O", "O", "O", "O", "O", "O", "O", "O", "O", "O", "O", "O", "O", "O", "O", "O", "O", "O", "O", "O", "O", "O", "O", "O", "O", "O", "O", "O", "O", "O", "O", "Nb", "Nb", "Nb", "Nb", "Nb", "Nb", "Nb", "Nb", "Nb", "Nb", "Nb", "K", "K", "K", "Na", "Na", "Na", "K", "K", "Na", "Na", "Na", "O", "O", "O", "O", "O", "O", "O", "O", "O", "O", "O", "O", "O", "O", "O", "O", "O", "O", "O", "O", "O", "O", "O", "O", "O", "O", "O", "O", "O", "O", "O", "O", "O", "O", "O", "O", "O", "O", "O", "Ta", "Ta", "Ta", "Nb", "Nb", "Nb", "Nb", "Nb", "Nb", "Nb", "Ta", "Ta", "Ta", "Na", "Na", "Na", "Na", "Na", "Na", "Na", "Na", "Na", "Na", "Na", "Na", "Na"], "cell": [[5.524, 0.0, 0.0], [0.0, 5.524, 0.0], [-0.000458, 0.0, 47.147007]], "positions": [[1.217389, 1.522, 46.92668], [1.229805, 1.532204, 7.80668], [1.202326, 1.57515, 15.758], [4.019545, 1.257554, 7.97299], [4.026916, 1.293987, 15.974719], [1.579021, 4.291457, 46.994517], [1.504455, 4.266446, 7.972309], [1.524368, 4.309687, 15.938313], [4.294195, 3.991796, 8.138619], [4.282503, 4.022005, 16.12319], [0.129829, 0.151893, 2.000475], [0.086531, 0.139496, 9.965812], [0.123732, 0.146981, 17.944229], [2.541255, 2.68594, 1.999139], [2.622087, 2.675899, 9.965812], [2.55592, 2.686326, 17.943049], [1.198261, 1.575208, 4.188335], [1.229805, 1.532204, 12.124944], [1.211529, 1.528923, 20.157765], [4.023139, 1.294893, 3.957747], [4.019545, 1.257554, 11.958634], [3.946716, 1.150954, 19.917559], [1.52283, 4.310273, 4.005198], [1.504455, 4.266446, 11.959315], [1.585585, 4.296008, 20.092467], [4.278675, 4.021586, 3.808595], [4.294195, 3.991796, 11.793006], [4.393612, 3.883166, 19.659553], [5.424998, 5.400742, 5.980476], [5.437469, 5.384504, 13.952137], [2.912778, 2.852031, 5.982009], [2.901913, 2.848101, 13.952137], [3.086898, 2.806151, 21.891178], [0.007844, 0.088615, -0.00228], [0.0, 0.0, 7.97265], [-0.000407, -0.069438, 15.957846], [2.762, 2.762, 7.97265], [2.732168, 2.696913, 15.945434], [-0.002356, -0.078804, 3.980413], [-0.0, 0.0, 11.958975], [0.006687, 0.08935, 19.951688], [2.726268, 2.689406, 3.994484], [2.762, 2.762, 11.958975], [2.83112, 2.848762, 19.929607], [2.786812, 5.484868, 2.000147], [2.787848, 5.49812, 9.965812], [2.788989, 5.488539, 17.942826], [0.040178, 2.692971, 2.067416], [0.032232, 2.729643, 9.965812], [0.048686, 2.703796, 17.881332], [2.739463, 0.01464, 5.984899], [2.736152, 0.02588, 13.952137], [5.459033, 2.739776, 6.006971], [5.491768, 2.794357, 13.952137], [5.532458, 2.873644, 21.846427], [1.185939, 1.602823, 23.546735], [1.19882, 1.559015, 31.350307], [1.171491, 1.582533, 39.104554], [3.964702, 1.197996, 24.026767], [3.963369, 1.201463, 31.900886], [3.931184, 1.17744, 39.653332], [3.951281, 1.157689, 0.042235], [1.630608, 4.385535, 23.661816], [1.560278, 4.322537, 31.350396], [1.562737, 4.334451, 39.122466], [4.368426, 3.955007, 24.136713], [4.324827, 3.964985, 31.900975], [4.327324, 3.957219, 39.663199], [4.388639, 3.887227, 0.298672], [0.356441, 0.126238, 25.792103], [0.383841, 0.068338, 33.565256], [0.365493, 0.115952, 41.320622], [2.403986, 2.773461, 25.790073], [2.377736, 2.830338, 33.566367], [2.390609, 2.817478, 41.328337], [1.181652, 1.563808, 28.028987], [1.201299, 1.560537, 35.781227], [1.181605, 1.604903, 43.565135], [3.928036, 1.161469, 27.493013], [3.96075, 1.202985, 35.230649], [3.953745, 1.196052, 43.060733], [1.563638, 4.313522, 27.977768], [1.562757, 4.321015, 35.781316], [1.626746, 4.382369, 43.467122], [4.336953, 3.934449, 27.449653], [4.322208, 3.963463, 35.230737], [4.363191, 3.951876, 42.968627], [5.250142, 5.356691, 21.894724], [5.14714, 5.433855, 29.682785], [5.139665, 5.455662, 37.446708], [5.227043, 5.354155, 45.209831], [3.137807, 2.698387, 29.679576], [3.145771, 2.693662, 37.445598], [3.101146, 2.805142, 45.208522], [0.001685, -0.069922, 23.855856], [-0.000176, 0.0, 31.625641], [0.070901, -0.008779, 39.369882], [2.726091, 2.708632, 23.836624], [2.761824, 2.762, 31.625641], [2.830513, 2.725328, 39.40112], [2.831419, 2.847896, 0.020964], [0.031579, 0.061808, 27.749345], [-0.000247, 0.0, 35.505982], [0.009916, -0.089711, 43.254853], [2.816943, 2.801307, 27.728217], [2.761753, 2.762, 35.505982], [2.731013, 2.692904, 43.272734], [2.792266, 5.404487, 25.763423], [2.786636, 5.402378, 33.565919], [2.811331, 5.34782, 41.344591], [5.522172, 2.635767, 25.781676], [5.498942, 2.640378, 33.565705], [5.519617, 2.594184, 41.325022], [2.768585, 0.089872, 21.889142], [2.747574, 0.134221, 29.669978], [2.736871, 0.121622, 37.446046], [2.768518, 0.089178, 45.219106], [0.044433, 2.920944, 29.683257], [0.024565, 2.883622, 37.44626], [0.011108, 2.870295, 45.258644]]}}, "run_times": ["r²SCAN relaxation of a strained layer in the DFT code, 4 runs (20 atoms): 41 to 112 s each on 16 vCPUs (Intel Xeon).", "r²SCAN bands and permittivity of a strained layer in the DFT code, 2 runs (20 atoms): 116 to 180 s each on 16 vCPUs (Intel Xeon).", "r²SCAN, HSE06, dielectric-dependent hybrid and spin–orbit levels of a strained layer in the DFT code, 2 runs (20 atoms): 89 to 139 s each on 16 vCPUs (AMD EPYC, Intel Xeon).", "r²SCAN relaxation of the superlattice (120 atoms): 365 s on 16 vCPUs (Intel Xeon)."]}